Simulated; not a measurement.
{"formula": "Li2SrRu2O7", "space_group": "I4/mmm", "property": "altermagnetism and spin splitting", "method": {"name": "r²SCAN", "program": "dft", "known_error": "Its classing of a given order agreed with a second analysis for all 137 antiferromagnets in our tests, so it is as sure as the calculated order and structure."}, "notes": ["The remaining notes are on the crystal's structure and ground state.", "r²SCAN can choose the wrong magnetic order, or give one to a crystal that really has none."], "caution": "The crystal's structure or ground state is in some doubt; see the notes after the results.", "structure": {"cell": {"a": 3.859, "c": 17.539}, "sites": [["Li", "4d", 0, 0.5, 0.25], ["Sr", "2a", 0, 0, 0], ["Ru", "4e", 0, 0, 0.384], ["O", "2b", 0, 0, 0.5], ["O", "4e", 0, 0, 0.2786], ["O", "8g", 0, 0.5, 0.109]], "relaxed_in": "r²SCAN", "starting_structure": "a calculated one from the Open Quantum Materials Database"}, "values": {"is_altermagnet": false, "largest_spin_moment_within_a_sphere_μB": 1.28}, "ground_state": {"method": "r²SCAN", "program": "dft", "energy_above_hull_meV_per_atom": 44, "magnetic_order": "antiferromagnetic"}, "notes_on_the_results": {"notes": ["In the calculated order, spins are opposed in all of the Ru–Ru pairs at 3.86 Å and in all at 4.07 Å. The real crystal's pattern can be another.", "It isn't an altermagnet, since a translation takes one spin's atoms to the other's, which makes the two spins' bands the same at every k-point. None of the orders that were searched is one.", "The remaining notes are on the crystal's structure and ground state.", "Without a U, the gap in r²SCAN of a compound with moments on an open d shell can be several times too narrow.", "The ground state leaves out spin–orbit coupling, which is strong on Ru, and can change or remove the moments, and with them the order and any gap."]}}